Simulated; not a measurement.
{"series": "Knocking S, kicked with any ligands of its own, off a rearranged form of bare monoclinic HfO₂(001), along the normal, after a modification (O replaced by S)", "what_changes": "the coverage, and with it the site", "about": "These values are gathered from the members' own records, and the series may have further members that aren't given here. A pair of members is compared in the methods that have both. The methods disagree on it if two put it in opposite orders, each by more than any stated margin, and it's otherwise too close to tell if one is within that margin. Signs are counted likewise. A percentage is null where the mean size is within the margin. Agreement between methods doesn't show that they're right.", "quantities": [{"quantity": "the least kick that takes it off, in eV", "methods_and_checks": ["Molecular dynamics in r²SCAN in VASP, on few k-points, with each threshold found to within 3%. Where surfaces are compared, each has one site, chosen for its few bonds to the host, and beside a foreign atom if any is. It needn't be the easiest site. A group's atoms all get the same velocity, and the threshold for a recoil of just one of them could be quite different. A sample was searched again in other functionals. Three thresholds in r²SCAN were checked against electron-beam damage. A threshold's largest part is the energy to free an atom, which was checked by 24 elements' cohesive energies, without zero-point or spin–orbit terms. In r²SCAN those are a mean of 0.36 eV (6%) off, and the differences between elements 0.51 eV (25%), of which 94% have the right sign. The three thresholds meet the marks that were set beforehand, and those differences miss theirs, of 20%. Neither check has a surface of this sort, so it's unchecked."], "members": [{"member": "1 in the cell, or 0.9 per nm²: S from atom 95, with 3 bonds to Hf", "r²SCAN": 8.3}, {"member": "3 in the cell, or 2.8 per nm²: S from atom 94, with 2 bonds to Hf", "r²SCAN": 8.4}]}, {"quantity": "the frozen removal energy, in eV", "methods_and_checks": ["In VASP, on few k-points. The energy to take the kicked atoms far away with every atom frozen, theirs and the slab's, as single points on the r²SCAN structure. The slab and the free atoms are each neutral, and each the lowest that a few starting spins led to. The other methods start from r²SCAN's electronic states, and only rVV10 has long-range dispersion. Nothing relaxes, so it's more than a desorption energy. It can't be measured."], "members": [{"member": "1 in the cell, or 0.9 per nm²: S from atom 95, with 3 bonds to Hf", "r²SCAN": 7.78, "r²SCAN+rVV10": 7.92, "PBEsol": 7.88, "RPBE": 7.08, "HSE06": 7.61}, {"member": "3 in the cell, or 2.8 per nm²: S from atom 94, with 2 bonds to Hf", "r²SCAN": 7.9, "r²SCAN+rVV10": 8.04, "PBEsol": 7.96, "RPBE": 7.24, "HSE06": 7.74}], "agreement": {"margin": 0.1, "all methods": {"on_each_member's_sign": {"agree": 2, "disagree": 0}, "on_each_pair's_order": {"agree": 0, "disagree": 0, "too_close_to_tell": 1}}, "r²SCAN+rVV10 against r²SCAN": {"on_each_member's_sign": {"agree": 2, "disagree": 0}, "on_each_pair's_order": {"agree": 1, "disagree": 0}, "mean_difference": 0.14, "mean_absolute_difference_as_percent_of_the_mean_size": 1.8, "mean_absolute_difference_in_changes_between_members_as_percent_of_their_mean_size": 0.0}, "PBEsol against r²SCAN": {"on_each_member's_sign": {"agree": 2, "disagree": 0}, "on_each_pair's_order": {"agree": 0, "disagree": 0, "too_close_to_tell": 1}, "mean_difference": 0.08, "mean_absolute_difference_as_percent_of_the_mean_size": 1.0, "mean_absolute_difference_in_changes_between_members_as_percent_of_their_mean_size": 33.3}, "RPBE against r²SCAN": {"on_each_member's_sign": {"agree": 2, "disagree": 0}, "on_each_pair's_order": {"agree": 1, "disagree": 0}, "mean_difference": -0.68, "mean_absolute_difference_as_percent_of_the_mean_size": 8.7, "mean_absolute_difference_in_changes_between_members_as_percent_of_their_mean_size": 33.3}, "HSE06 against r²SCAN": {"on_each_member's_sign": {"agree": 2, "disagree": 0}, "on_each_pair's_order": {"agree": 1, "disagree": 0}, "mean_difference": -0.165, "mean_absolute_difference_as_percent_of_the_mean_size": 2.1, "mean_absolute_difference_in_changes_between_members_as_percent_of_their_mean_size": 8.3}}}]}